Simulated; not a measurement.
{"formula": "Pt3Cu4Au2", "space_group": "C2/m", "property": "Mössbauer parameters", "of": {"nucleus": "197Au"}, "method": {"name": "r²SCAN", "program": "dft", "known_error": "Those of linear gold(I) were 11 to 38% too small, and those of square-planar gold(III) up to 1.9 mm/s off, most of all where the measured one is near zero."}, "notes": ["Spin–orbit coupling is left out, which can move the gradients at and beside Pt and Au. In our tests it moved some heavy elements' by next to nothing, and Bi's in Bi₂Se₃ by over half."], "values": {"sites": {"Au": {"isomer_shift_mm_per_s": null, "quadrupole_splitting_mm_per_s": 1.43, "Vzz_1e21_V_per_m2": 13.4, "asymmetry": 0.11, "Vzz_axis": "at 54° to its shortest bond (to Cu)"}}}, "structure": {"cell": {"a": 8.306, "b": 3.929, "c": 8.079, "beta": 104.46}, "sites": [["Pt", "2a", 0, 0, 0], ["Pt", "4i", 0.3368, 0, 0.4373], ["Cu", "4i", 0.0054, 0, 0.3385], ["Cu", "4i", 0.3351, 0, 0.1106], ["Au", "4i", 0.3308, 0, 0.7837]], "relaxed_in": "r²SCAN", "starting_structure": "a calculated one from the Alexandria database"}, "ground_state": {"method": "r²SCAN", "program": "dft", "energy_above_hull_meV_per_atom": 44, "magnetic_order": "none"}, "notes_on_the_results": {"notes": ["The parameters are for atoms at rest. Velocities are for the γ ray of 77.3 keV. The splitting has the sign of eQVzz, for the ground level's tabulated quadrupole moment Q of +547 mb (Stone, IAEA, INDC(NDS)-0833, 2021).", "At Au the isomer shift comes out as +1.21 mm/s.", "By Löwdin's projections in the DFT code, Au's d orbitals hold 9.71 electrons, and dxy + dx²−y² − (dxz + dyz)/2 − dz² is −0.03, with z along the axis of Vzz. These counts move charge from anions to cations, so they compare only between sites with like neighbours, and to about 0.03 electron. A positive imbalance makes Vzz more positive, but uneven p orbitals, which aren't counted, often outweigh it.", "The isomer shift is against a source in Pt, from the density at the nucleus by a straight line that is fitted to the measured shifts of 12 sites. It misses those by nearly a fifth of their range, so the shift isn't given as a value."]}, "run_times": {"this_property": ["r²SCAN single point with electric field gradients (9 atoms, 3,456 k-points): 80 s on 16 vCPUs (Intel Xeon).", "r²SCAN single point with electric field gradients on a coarser k-mesh as a check (9 atoms, 1,536 k-points): 25 s on 16 vCPUs (Intel Xeon).", "r²SCAN single point (9 atoms, 768 k-points): 19 s on 16 vCPUs (AMD EPYC).", "Together these used 33 vCPU-minutes."]}}